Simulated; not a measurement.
{"formula": "IrS2", "space_group": "Pnma", "property": "point defect", "of": {"defect": "As on S's site", "site": ["S", "4c", 0.2633, 0.25, 0.6792]}, "method": {"name": "HSE06 supercell at one k-point, with the atoms held where r²SCAN left them after a search in PBEsol, and corrected for its size", "program": "VASP 6.6.1, with our DFT code for the band gap and the permittivities, and pydefect 0.10.1 for the correction", "known_error": "Only two deep acceptors' levels were checked, which were 0.06 and 0.13 eV deeper than measured."}, "notes": ["This method can miss carriers that trap themselves on low-spin Co in its oxides, so it may miss one on Ir here, and a shallow level may in truth be deep.", "Only the nearest neighbours are listed, so longer bonds may be left out.", "A shallow level's depth isn't the hybrid's own, since the model takes its mass and permittivity from the study in r²SCAN."], "caution": "Some of these results are doubtful; see the notes after them.", "values": {"host_band_gap_eV": 1.13, "stable_charges": [0, -1], "transition_levels": [{"charges": "0/-1", "above_valence_band_eV": 0.05, "below_conduction_band_eV": 1.08, "kind": "shallow acceptor"}]}, "structure": {"cell": {"a": 19.949, "b": 3.58, "c": 5.655}, "sites": [["Ir", "4c", 0.0773, 0.25, 0.0733], ["Ir", "4c", 0.3038, 0.25, 0.0588], ["S", "4c", 0.1237, 0.25, 0.4531], ["S", "4c", 0.2633, 0.25, 0.6792], ["S", "4c", 0.3591, 0.25, 0.4366], ["S", "4c", 0.4914, 0.25, 0.723]], "relaxed_in": "r²SCAN", "starting_structure": "a measured one from the Crystallography Open Database"}, "ground_state": {"method": "r²SCAN", "program": "our DFT code", "energy_above_hull_meV_per_atom": 0, "magnetic_order": "none"}, "notes_on_the_results": {"notes": ["Charges from +1 to −1 were calculated, in a supercell of 96 atoms whose images lie 9.1 Å apart. There, at one mean-value k-point, away from Γ, VASP relaxed ten defect structures with PBEsol, and then, with r²SCAN, the best at each charge that the defect held. A relaxation stops, often at its first step in the second functional, once it is predicted to gain under 4 meV more in the first or 8 meV in the second, and that gain is counted. One that runs out of steps may have up to 50 meV left. The size correction (after Kumagai and Oba) uses a static permittivity of 14.5 to 18.8 by axis. Of three sites it is on the one that is lowest at a charge of −1, by 0.00 and 0.93 eV in PBEsol. Its other charges were started only there, and on another site its levels may differ. Of the four sites that S has, only three were calculated.", "VASP then ran HSE06 on two of the defect's structures and on the perfect cell, with the atoms held. Those are the states that were stable in r²SCAN or might become so, and the hybrid hasn't tested any other charge. The valence-band top is the perfect cell's highest level, moved by r²SCAN's step from its k-point to the true top, and the gap of 1.1 eV is HSE06's by our DFT code. These values leave out spin–orbit coupling, which hardly changes the ground state's gap.", "As the Fermi level rises through the gap, the defect's charge goes from 0 to −1. (0/−1) is shallow: no deeper state of its hole was found, and a hydrogen-like model with a calculated band mass of 1 free-electron masses binds it by roughly 0.053 eV. No positive state was found to be stable in the gap.", "Counting from the valence-band top, the study from r²SCAN's energies, in the same gap, has (0/−1) shallow, about 0.053 eV from the valence-band top by a hydrogen-like model.", "At a charge of −1, it has 1 S at 2.30 Å and 3 Ir at 2.36 to 2.39 Å, where S had 3 Ir at 2.29 to 2.34 Å and 1 S at 2.35 Å.", "In HSE06 some of the charge is in a band at a charge of 0, so that state is left out.", "These further numbers aren't settled. A state at a charge of 0 isn't counted, since some of the charge is in a band. If it is counted, then by HSE06's own states, at 0 and −1, (0/−1) lies 0.04 eV above the valence-band top. The energy of so spread a hole depends on the cell. At its one k-point, the perfect crystal's highest filled level lies 0.18 eV below the valence-band top, and the hole gains up to 0.08 eV by exchange with itself.", "The remaining notes are on the crystal's structure and ground state.", "Only estimates put some other structures of this formula higher, so one may still be lower. They rest partly on stored DFT results in our DFT code's r²SCAN, and partly on a structure that a learned potential relaxed, and DFT didn't.", "At its size, the gap in r²SCAN is typically 20 to 40% too narrow, by our tests, and can be under half the real one."]}, "run_times": {"this_property": ["Our DFT code, r²SCAN single point (24 atoms, 24 k-points): 14 s on 4 vCPUs (AMD EPYC).", "Our DFT code, HSE06 single point with band energies (24 atoms, 42 k-points, bands at 4 k-points): 3.2 min on 32 vCPUs (AMD EPYC).", "Our DFT code, r²SCAN single point with band energies (24 atoms, 80 k-points, bands at 4 k-points): 9 s on 16 vCPUs (AMD EPYC).", "Our DFT code, r²SCAN DFPT Γ-point phonons, permittivity and Born charges with their ground state (24 atoms, 96 k-points, further k-points of its own for the field's response): 4.4 min on 16 vCPUs (AMD EPYC).", "pydefect, finite-size charge corrections, 10 runs: 2 to 3 s each on 4 vCPUs, summing to 22 s.", "Its runs, timed or not, include those on the perfect crystal, and the semilocal search for the defect's structures."]}}